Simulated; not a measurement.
{"formula": "Ca2CoScO6", "space_group": "P2_1/c", "property": "relaxed structure and formation energy", "method": {"name": "r²SCAN+U (U = 2.3 eV on Co)", "program": "dft", "known_error": "On oxides and halides with a U in our tests, it missed measured formation enthalpies by 0.03 eV per atom and volumes by 1% on average. Its competing phases and elements may have used any of our builds. Put on one zero, their energies agreed within 0.13 meV per atom in nine of ten, but about one magnetic run in fifty ended in another state."}, "notes": ["A learned potential took the relaxation's first steps, and DFT finished it. No distortion of lower symmetry was looked for, except any that an order of spins or orbitals brings, so the crystal may be unstable against one.", "The hull is built from a list of measured and predicted phases of these elements, in the same method. Most of those were relaxed by a learned potential and then loosely by DFT, which in a few left the potential's cell as it was.", "The energies of the metals with a U, and of O₂, F₂ and Cl₂, each have a shift that is fitted to measured formation enthalpies.", "A label such as O1 counts that element's sites, in the structure's order.", "The formation energy is relative to fcc Ca, Co's fitted energy, hcp Sc (ferromagnetic in r²SCAN, unlike the real metal; the moments lower that metal by about 40 meV per Sc atom) and O₂'s fitted energy.", "Our list of phases has no other structure of this formula, so none was compared.", "Its gap is called direct or indirect in the zone of the magnetic cell, which is twice as large as the crystal's primitive cell and folds its bands.", "In our tests on oxides, the gap in r²SCAN with a U missed measured ones by 0.5 eV on average, and was about as often too wide as too narrow.", "r²SCAN+U can choose the wrong magnetic order, or give one to a crystal that really has none."], "caution": "Some of these results are doubtful; see the notes after them.", "structure": {"cell": {"a": 5.34, "b": 5.452, "c": 9.305, "beta": 124.66}, "sites": [["Ca", "4e", 0.2393, 0.0473, 0.75], ["Co", "2a", 0, 0, 0], ["Sc", "2d", 0.5, 0, 0.5], ["O", "4e", 0.1482, 0.222, 0.4586], ["O", "4e", 0.2379, 0.6946, 0.4601], ["O", "4e", 0.3148, 0.0207, 0.2371]], "relaxed_in": "r²SCAN+U (U = 2.3 eV on Co)", "before_relaxation": {"source": "a calculated one from the Alexandria database", "space_group": "P2_1/c", "cell": {"a": 5.407, "b": 5.493, "c": 9.406, "beta": 124.83}, "sites": [["Ca", "4e", 0.2401, 0.0469, 0.7508], ["Co", "2a", 0, 0, 0], ["Sc", "2d", 0.5, 0, 0.5], ["O", "4e", 0.1457, 0.2249, 0.4579], ["O", "4e", 0.2384, 0.6975, 0.458], ["O", "4e", 0.3179, 0.0216, 0.2377]]}}, "values": {"formation_energy_eV_per_atom": -2.558, "energy_above_hull_meV_per_atom": 99, "band_gap_eV": 0.79, "gap_is_direct": true, "least_direct_gap_eV": 0.79, "density_g_per_cm3": 4.17, "volume_Å3_per_atom": 11.14, "magnetic_order": "antiferromagnetic", "kind_of_order_is_decided_in_this_method": true, "net_moment_μB_per_formula_unit": 0.0, "dimensions_of_bonding": 3, "is_polar": false, "nearest_neighbours_Å": {"Co–O": 1.85, "Sc–O": 2.05, "Ca–O": 2.34}, "neighbours": {"Ca": "8 O at 2.34 to 2.67 Å [2 more O at 3.05 to 3.13 Å]", "Co": "6 O (4 at 1.85 and 2 at 1.87 Å) [CoO₆ octahedron]", "Sc": "6 O (2 at 2.05, 2 at 2.07 and 2 at 2.08 Å) [ScO₆ octahedron]", "O1": "1 Co at 1.85 Å, 1 Sc at 2.08 Å (Co–O–Sc 153°) and 3 Ca (1 at 2.37, 1 at 2.58 and 1 at 2.64 Å)", "O2": "1 Co at 1.85 Å, 1 Sc at 2.07 Å (Co–O–Sc 154°) and 3 Ca (1 at 2.36, 1 at 2.57 and 1 at 2.67 Å)", "O3": "1 Co at 1.87 Å, 1 Sc at 2.05 Å (Co–O–Sc 155°) and 2 Ca at 2.34 and 2.40 Å"}, "shortest_distances_of_other_pairs_Å": {"Ca–Co": 3.12, "Ca–Sc": 3.12, "Ca–Ca": 3.74, "Co–Sc": 3.82}, "lowest_mixture_of_other_formulas": [{"formula": "CaSc2O4", "space_group": "Pnma", "share_of_atoms": 0.35, "formation_energy_eV_per_atom": -3.776, "structure_is_from": "the Materials Project"}, {"formula": "CaCo2O4", "space_group": "Pmmn", "share_of_atoms": 0.35, "formation_energy_eV_per_atom": -1.879, "structure_is_from": "the Materials Project"}, {"formula": "CaO2", "space_group": "C2/c", "share_of_atoms": 0.3, "formation_energy_eV_per_atom": -2.259, "structure_is_from": "OQMD"}], "energy_above_that_mixture_meV_per_atom": 99}, "notes_on_the_results": {"notes": ["Through its 8 O, Ca shares faces with 1 Co and 1 Sc, edges with 4 Ca, 2 Co and 2 Sc, and corners with 6 Ca, 1 Co and 1 Sc. Through its 6 O, Co shares faces with 2 Ca, edges with 4 Ca, and corners with 2 Ca and 6 Sc. Through its 6 O, Sc shares faces with 2 Ca, edges with 4 Ca, and corners with 2 Ca and 6 Co.", "Occupations of the d shells' natural orbitals, out of 1 for each spin, with U = 2.3 eV on Co: Co, majority 1.00 × 2, 0.99, 0.66 × 2 and minority 0.99, 0.52, 0.50, 0.32, 0.28.", "The electrons with a U may settle in several states, and this is the lowest that a search found in this cell."]}, "run_times": {"relaxation_and_ground_state": ["The learned potential PET-OMat, first guess at the structure, which DFT may not use (20 atoms): 8 s on 4 vCPUs (Intel Xeon).", "r²SCAN+U single point, 9 runs (20 atoms): from 18 s (90 k-points, light settings) to 75 s (36 k-points, spin-polarised) on 4 vCPUs (AMD EPYC), summing to 4.9 min.", "r²SCAN+U single point, 24 runs (spin-polarised): from 10 s (20 atoms, 120 k-points, light settings) to 1.7 min (40 atoms, 96 k-points) on 16 vCPUs (AMD EPYC), summing to 11 min.", "r²SCAN+U search for the lowest filling of the orbitals, 2 runs (20 atoms, 12 k-points, spin-polarised, light settings): 2.1 to 5.4 min each on 4 vCPUs (AMD EPYC).", "r²SCAN+U search for the lowest filling of the orbitals (40 atoms, 8 k-points, spin-polarised, light settings): 44 s on 16 vCPUs (AMD EPYC).", "r²SCAN+U relaxation, 2 runs (20 atoms, spin-polarised): 30 s (90 k-points, 6 steps) and 43 s (150 k-points, 7 steps) on 16 vCPUs (AMD EPYC).", "r²SCAN+U single point with band energies, 2 runs (40 atoms, 96 k-points, spin-polarised): 92 s (bands at 22 k-points) and 2.8 min (bands at 175 k-points) on 16 vCPUs (AMD EPYC).", "Together these used 5.5 vCPU-hours."]}}